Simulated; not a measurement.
{"material": "amorphous SiO₂/largely crystalline HfO₂ with an oxide layer of 50% La and 50% Zr", "family": "dipole layers between amorphous silica and largely crystalline hafnia", "design": {"dopant": "Zr", "codopant": "La", "share": 50}, "added_cations_1e14_per_cm2": {"La": 3.63, "Zr": 3.63}, "method": "Learned potentials made this structure. NEP89 quenched the two films, and PET-MAD relaxed them, and then, with every mass set to 25 u, melted the middle of the stack at 5000 K, held it at 3200 K for 4.5 ps, cooled it to 1400 K in 9 ps and then to 100 K, and relaxed it. r²SCAN at 500 eV (PAW, Γ point, dipole correction) then relaxed it for up to 12 steps, towards 0.12 eV/Å. Atoms tagged 0 stayed where the potentials put them, and those tagged 2 moved as one body. The undoped stacks' and crystalline oxides' values were calculated beforehand in the DFT code, with the same PAW files. A threshold shift is the vacuum step of a blank, which is the same stack with a layer of HfO₂, less this stack's.", "check_against_measurements": "This method missed its check: for six elements, differences between mean shifts were 0.32 V off, where 0.25 was allowed and predicting no change gives 0.44. That supports a large change's direction, and not its size. The other quantities are unchecked. No measured shift was compared for Zr.", "limits": "There is no silicon channel, gate metal or fixed charge, and the layer was put at the interface by hand. The potentials have no explicit long-range electrostatics. PET-MAD's energies favour large dipoles more than r²SCAN's do, so it probably exaggerates differences between layers. The slab's free faces can set its gap. The melt's height is fixed by an assumed volume for each oxide, which the added thickness mostly repeats.", "note": "This is one small glass. Its step scatters from glass to glass by 0.6 to 1.2 V, depending on the layer, so only the mean of many is a prediction. A state's shares are as the DFT code divides it among the atoms, and another division would give other shares.", "zero_of_the_shifts": "The blank only adds HfO₂ to HfO₂, which should shift nothing, yet its vacuum step lies 0.26 ± 0.05 V from that of the stack with no layer, for an unknown cause. So the zero of these shifts is unsure by about that much, and those from the blank were mostly more negative than the measured ones.", "threshold_shift_of_all_cells_V": {"mean": -0.437, "standard_error": 0.067, "cells": 128, "mean_from_the_stack_with_no_layer": -0.173}, "r2SCAN": {"vacuum_step_hafnia_less_silica_eV": -2.003, "slab_gap_eV": 3.701, "highest_filled_state_shares": {"Si": 0.03, "O": 0.94, "Hf": 0.0, "La": 0.03, "Zr": 0.0}, "lowest_empty_state_shares": {"Si": 0.0, "O": 0.41, "Hf": 0.58, "La": 0.0, "Zr": 0.0}, "threshold_shift_V": 0.224, "largest_force_left_eV_per_angstrom": 0.085, "dopants": {"La": {"effective_coordination_number": 5.14, "oxygen_bond_angstrom": 2.412, "share_of_its_oxygens_on_Si": 0.47, "share_of_its_oxygens_on_Hf": 0.47}, "Zr": {"effective_coordination_number": 5.41, "oxygen_bond_angstrom": 2.077, "share_of_its_oxygens_on_Si": 0.35, "share_of_its_oxygens_on_Hf": 0.45}}, "Si_O_Si_bridges": 37, "oxygens_on_one_Si": 22, "O_O_bonds": 0}, "structure_from_the_learned_potentials": {"cell_angstrom": [10.5, 10.5, 29.0], "elements": "Si O O Si O O O O O O O O O O Si O O O O Si O Si O Si O O O Si O O Si O Si Si O O O O O Si O O Si Si Si Si Si O O O O O O Si Si O O O Si Si Si Si O O O O O O Si Si O O O O O Hf O O Hf Hf O O O Hf Hf O Hf O Hf O O Hf O O O O O O O O O O Hf Hf O Hf O Hf Hf Hf O O Hf O O O O O O O O Hf O O O O O O Hf O O Hf O Hf Hf O Hf O Hf Hf Hf O O O La Zr O O O O La Zr O La O Zr O Zr O O O La O O O O", "tags": "0110000011001011011111110101001001100110111010111110011011000011000001101222211212122212221112222212212111211111211122111211212112221111222121221111111111111111111111", "positions_angstrom": [[5.218, 5.362, 7.91], [9.392, 7.519, 11.97], [8.566, 3.658, 9.186], [4.324, 3.213, 6.021], [1.137, 1.319, 5.837], [6.629, 0.207, 6.039], [0.399, 10.289, 7.991], [4.559, 6.758, 7.351], [1.332, 2.097, 10.259], [0.915, 8.552, 9.96], [2.836, 3.386, 5.379], [2.194, 7.564, 6.567], [8.928, 8.894, 9.58], [7.838, 1.337, 8.156], [1.772, 3.309, 9.266], [9.021, 6.195, 9.813], [4.456, 1.588, 6.15], [8.074, 1.946, 10.96], [1.6, 0.266, 12.271], [4.397, 3.076, 12.9], [5.3, 5.26, 9.507], [4.287, 9.938, 9.36], [3.349, 0.497, 10.167], [4.926, 3.76, 10.053], [0.028, 6.51, 5.418], [5.009, 0.262, 18.804], [10.154, 7.907, 7.572], [8.623, 7.606, 10.535], [5.563, 3.87, 5.145], [4.366, 4.037, 7.443], [8.687, 2.646, 12.343], [4.326, 9.26, 6.198], [7.028, 4.199, 5.847], [9.567, 4.904, 9.028], [10.282, 2.359, 12.636], [3.38, 8.829, 8.563], [7.637, 2.713, 6.055], [5.182, 9.288, 10.506], [3.295, 3.64, 9.796], [1.472, 2.885, 6.115], [2.922, 8.566, 14.056], [7.09, 7.698, 10.98], [6.013, 8.657, 11.758], [0.607, 7.782, 6.248], [8.933, 9.149, 16.581], [0.201, 0.11, 6.37], [3.421, 0.255, 19.327], [5.233, 3.614, 11.619], [8.665, 5.376, 18.623], [3.967, 4.422, 13.708], [6.533, 9.819, 12.761], [1.792, 2.91, 7.707], [9.182, 0.542, 6.058], [3.213, 9.595, 15.312], [7.623, 2.369, 9.433], [9.522, 5.233, 7.468], [6.018, 2.74, 9.383], [8.59, 4.294, 12.298], [10.381, 8.952, 8.804], [7.81, 1.194, 6.555], [5.103, 0.162, 6.591], [3.623, 8.076, 7.137], [0.617, 4.476, 9.513], [3.061, 2.337, 12.212], [5.194, 0.178, 8.199], [0.514, 9.245, 5.534], [6.644, 5.122, 7.142], [0.252, 3.848, 5.642], [9.777, 5.136, 5.881], [2.346, 1.222, 11.197], [7.932, 2.037, 13.676], [8.309, 4.967, 5.159], [0.227, 4.059, 20.206], [5.284, 8.284, 22.03], [5.285, 5.565, 21.846], [1.787, 6.82, 23.428], [1.786, 5.566, 21.846], [10.094, 1.496, 15.485], [8.885, 3.507, 19.353], [5.282, 1.564, 23.419], [7.228, 9.364, 20.108], [3.532, 0.271, 23.784], [2.008, 6.027, 17.893], [7.033, 9.402, 22.316], [0.034, 4.157, 22.334], [1.781, 3.04, 22.037], [0.989, 1.368, 14.044], [7.03, 2.712, 23.854], [8.78, 1.564, 23.422], [8.783, 3.043, 22.041], [0.166, 6.835, 19.789], [0.426, 1.393, 17.331], [7.023, 4.49, 16.066], [7.033, 7.966, 23.85], [1.777, 0.316, 21.833], [8.788, 5.571, 21.852], [8.78, 0.318, 21.833], [1.786, 8.286, 22.03], [10.362, 1.647, 19.473], [0.031, 2.711, 23.855], [5.282, 0.314, 21.832], [1.779, 3.002, 14.556], [3.533, 4.154, 22.326], [8.937, 0.086, 19.668], [9.304, 2.857, 17.496], [5.259, 5.146, 19.561], [3.535, 7.968, 23.849], [2.0, 6.182, 19.839], [6.787, 6.516, 16.52], [1.734, 2.625, 19.729], [6.614, 6.783, 19.783], [3.937, 6.914, 19.509], [5.284, 6.818, 23.429], [2.502, 6.342, 12.27], [3.55, 9.361, 20.159], [5.597, 8.026, 17.575], [7.03, 0.27, 23.789], [3.537, 5.523, 23.801], [5.182, 6.718, 15.382], [8.391, 7.915, 17.661], [6.718, 1.854, 16.02], [3.534, 9.403, 22.312], [7.642, 1.724, 19.572], [2.611, 6.193, 15.408], [7.034, 5.523, 23.806], [9.527, 4.507, 14.843], [8.784, 8.289, 22.038], [6.92, 4.021, 20.257], [5.688, 1.905, 19.925], [5.284, 3.039, 22.035], [0.042, 5.524, 23.809], [1.78, 1.564, 23.421], [10.254, 8.529, 15.923], [5.443, 8.484, 19.43], [6.455, 0.39, 14.502], [8.039, 6.838, 15.016], [0.035, 9.405, 22.314], [0.029, 0.27, 23.79], [8.786, 6.821, 23.434], [8.732, 7.113, 19.589], [7.033, 4.157, 22.331], [9.411, 10.365, 17.663], [3.531, 2.712, 23.85], [0.038, 7.967, 23.848], [0.331, 6.332, 16.154], [3.689, 6.906, 16.99], [1.588, 2.974, 17.833], [7.776, 9.74, 15.62], [0.264, 6.417, 13.754], [5.156, 5.459, 17.601], [1.342, 4.443, 12.925], [8.857, 5.996, 13.436], [3.513, 1.65, 20.233], [4.985, 3.317, 16.166], [5.167, 7.566, 12.576], [8.41, 2.982, 15.61], [2.075, 0.545, 18.509], [3.872, 6.644, 13.722], [2.058, 0.269, 15.375], [4.716, 10.211, 15.172], [5.136, 3.183, 18.625], [1.207, 8.247, 12.187], [10.207, 9.289, 20.252], [5.149, 2.098, 13.902], [3.25, 4.388, 20.166], [3.072, 8.767, 16.711]]}, "structure_after_r2SCAN": {"cell_angstrom": [10.5, 10.5, 29.0], "elements": "Si O O Si O O O O O O O O O O Si O O O O Si O Si O Si O O O Si O O Si O Si Si O O O O O Si O O Si Si Si Si Si O O O O O O Si Si O O O Si Si Si Si O O O O O O Si Si O O O O O Hf O O Hf Hf O O O Hf Hf O Hf O Hf O O Hf O O O O O O O O O O Hf Hf O Hf O Hf Hf Hf O O Hf O O O O O O O O Hf O O O O O O Hf O O Hf O Hf Hf O Hf O Hf Hf Hf O O O La Zr O O O O La Zr O La O Zr O Zr O O O La O O O O", "tags": "0110000011001011011111110101001001100110111010111110011011000011000001101222211212122212221112222212212111211111211122111211212112221111222121221111111111111111111111", "positions_angstrom": [[5.218, 5.362, 7.91], [9.015, 7.522, 11.959], [8.504, 3.659, 9.212], [4.324, 3.213, 6.021], [1.137, 1.319, 5.837], [6.629, 0.207, 6.039], [0.399, 10.289, 7.991], [4.559, 6.758, 7.351], [1.173, 2.131, 10.216], [0.893, 8.525, 9.96], [2.836, 3.386, 5.379], [2.194, 7.564, 6.567], [8.914, 8.912, 9.555], [7.838, 1.337, 8.156], [1.696, 3.333, 9.248], [8.941, 6.201, 9.796], [4.456, 1.588, 6.15], [7.914, 1.799, 10.862], [1.44, 0.152, 12.101], [4.256, 2.914, 12.734], [5.263, 5.243, 9.511], [4.208, 9.991, 9.319], [3.17, 0.572, 9.936], [4.856, 3.724, 9.975], [0.028, 6.51, 5.418], [4.622, -0.275, 18.544], [10.154, 7.907, 7.572], [8.44, 7.627, 10.437], [5.563, 3.87, 5.145], [4.366, 4.037, 7.443], [8.464, 2.478, 12.252], [4.326, 9.26, 6.198], [7.028, 4.199, 5.847], [9.498, 4.903, 9.023], [10.062, 2.21, 12.538], [3.38, 8.829, 8.563], [7.637, 2.713, 6.055], [4.935, 9.414, 10.604], [3.208, 3.673, 9.788], [1.472, 2.885, 6.115], [2.705, 8.409, 13.907], [6.855, 7.752, 10.621], [5.839, 8.55, 11.63], [0.607, 7.782, 6.248], [8.564, 8.698, 16.333], [0.201, 0.11, 6.37], [3.043, -0.294, 19.063], [5.184, 3.443, 11.524], [8.268, 4.9, 18.417], [3.769, 4.263, 13.497], [6.404, 9.595, 12.718], [1.792, 2.91, 7.707], [9.182, 0.542, 6.058], [2.873, 9.357, 15.243], [7.542, 2.364, 9.38], [9.522, 5.233, 7.468], [5.95, 2.745, 9.252], [8.324, 4.116, 12.169], [10.381, 8.952, 8.804], [7.81, 1.194, 6.555], [5.103, 0.162, 6.591], [3.623, 8.076, 7.137], [0.551, 4.504, 9.518], [2.929, 2.21, 12.057], [5.194, 0.178, 8.199], [0.514, 9.245, 5.534], [6.644, 5.122, 7.142], [0.252, 3.848, 5.642], [9.777, 5.136, 5.881], [2.177, 1.146, 11.05], [7.679, 1.848, 13.54], [8.309, 4.967, 5.159], [-0.147, 3.525, 19.929], [4.877, 7.712, 21.746], [4.878, 4.992, 21.561], [1.381, 6.247, 23.143], [1.38, 4.993, 21.561], [9.802, 1.2, 15.216], [8.496, 3.034, 19.096], [4.875, 0.992, 23.135], [6.841, 8.82, 19.857], [3.126, -0.302, 23.499], [1.724, 5.478, 17.565], [6.626, 8.829, 22.032], [-0.372, 3.584, 22.049], [1.375, 2.467, 21.753], [0.766, 1.193, 13.864], [6.624, 2.139, 23.569], [8.374, 0.992, 23.137], [8.377, 2.47, 21.756], [-0.18, 6.263, 19.428], [0.118, 0.849, 17.016], [6.669, 4.145, 15.861], [6.626, 7.393, 23.565], [1.371, -0.257, 21.548], [8.381, 4.998, 21.568], [8.374, -0.255, 21.548], [1.379, 7.714, 21.745], [9.978, 1.081, 19.281], [-0.375, 2.138, 23.57], [4.876, -0.259, 21.547], [1.632, 2.764, 14.403], [3.127, 3.582, 22.042], [8.547, -0.4, 19.37], [8.972, 2.385, 17.297], [4.874, 4.644, 19.288], [3.129, 7.395, 23.564], [1.625, 5.552, 19.514], [6.467, 6.119, 16.336], [1.329, 2.015, 19.487], [6.236, 6.261, 19.508], [3.536, 6.383, 19.292], [4.878, 6.245, 23.144], [2.271, 6.232, 12.084], [3.146, 8.819, 19.9], [5.226, 7.569, 17.369], [6.624, -0.303, 23.504], [3.13, 4.95, 23.516], [4.862, 6.388, 15.185], [8.061, 7.46, 17.42], [6.449, 1.525, 15.89], [3.128, 8.83, 22.028], [7.233, 1.196, 19.303], [2.277, 5.964, 15.085], [6.628, 4.95, 23.522], [9.202, 4.295, 14.78], [8.378, 7.716, 21.754], [6.503, 3.48, 19.984], [5.284, 1.391, 19.64], [4.878, 2.466, 21.75], [-0.365, 4.951, 23.525], [1.374, 0.992, 23.136], [9.884, 8.143, 15.627], [5.049, 7.962, 19.218], [6.129, 0.1, 14.442], [7.638, 6.53, 14.806], [-0.371, 8.832, 22.03], [-0.378, -0.303, 23.505], [8.38, 6.248, 23.15], [8.395, 6.685, 19.389], [6.627, 3.584, 22.047], [9.07, 9.908, 17.391], [3.125, 2.139, 23.565], [-0.368, 7.394, 23.564], [-0.001, 5.936, 15.964], [3.344, 6.513, 16.715], [1.218, 2.423, 17.607], [7.357, 9.335, 15.485], [-0.024, 6.105, 13.501], [4.751, 5.011, 17.344], [1.221, 4.269, 12.723], [8.556, 5.808, 13.238], [3.136, 1.088, 19.988], [4.619, 2.938, 15.947], [5.042, 7.362, 12.373], [8.115, 2.705, 15.436], [1.667, -0.002, 18.304], [3.677, 6.485, 13.493], [1.629, -0.03, 15.349], [4.324, 10.096, 15.134], [4.72, 2.678, 18.354], [0.914, 8.102, 12.168], [9.681, 8.636, 19.94], [4.927, 1.883, 13.744], [2.865, 3.814, 19.901], [2.751, 8.427, 16.576]]}, "run_times": ["melt and quench of 2 cells with the learned potential PET-MAD, 64 runs (166 atoms): 2,901 to 5,282 s each on 4 vCPUs (AMD EPYC, Intel Xeon).", "r²SCAN relaxation, 128 runs (166 atoms): 140 to 1,942 s each on 16 vCPUs (AMD EPYC, Intel Xeon).", "HSE06 single point, 4 runs (166 atoms): 425 to 568 s each on 16 vCPUs (AMD EPYC)."]}